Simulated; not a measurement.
{"formula": "HfPd6Au2", "space_group": "C2/m", "property": "electric field gradients and quadrupole couplings", "method": {"name": "r²SCAN", "program": "our DFT code", "known_error": "These runs use's own PAW data, which differ from the ground state's."}, "notes": ["The gradients are for atoms at rest. Vzz is the tensor's principal value of largest size. A coupling is the size of eQVzz/h, for the isotope's tabulated quadrupole moment Q (Stone, IAEA, INDC(NDS)-0833, 2021). A site's number counts its element's sites in the structure's order.", "Spin–orbit coupling is left out, which can move the gradients at and beside Hf and Au. In our tests it moved some heavy elements' by next to nothing, and Bi's in Bi₂Se₃ by over half."], "caution": "Some of these results are doubtful; see the notes after them.", "values": {"sites": {"Hf": {"Vzz_1e21_V_per_m2": -2.85, "asymmetry": 0.76, "isotope": "177Hf", "quadrupole_coupling_size_MHz": 232, "highest_NQR_line_MHz": 46.7}, "Pd1": {"Vzz_1e21_V_per_m2": 7.71, "asymmetry": 0.09, "isotope": "105Pd", "quadrupole_coupling_size_MHz": 123, "highest_NQR_line_MHz": 36.8}, "Pd2": {"Vzz_1e21_V_per_m2": 6.23, "asymmetry": 0.46, "isotope": "105Pd", "quadrupole_coupling_size_MHz": 99.5, "highest_NQR_line_MHz": 28.7}, "Pd3": {"Vzz_1e21_V_per_m2": 1.04, "asymmetry": 0.49, "isotope": "105Pd", "quadrupole_coupling_size_MHz": 16.7, "highest_NQR_line_MHz": 4.79}, "Au": {"Vzz_1e21_V_per_m2": -10.7, "asymmetry": 0.04, "Vzz_axis": "at 35° to its shortest bond (to Pd)", "isotope": "197Au", "quadrupole_coupling_size_MHz": 142, "highest_NQR_line_MHz": 71.0}}}, "structure": {"cell": {"a": 8.871, "b": 4.062, "c": 8.354, "beta": 108.09}, "sites": [["Hf", "2a", 0, 0, 0], ["Pd", "4i", 0.0044, 0, 0.3289], ["Pd", "4i", 0.3371, 0, 0.1115], ["Pd", "4i", 0.3376, 0, 0.4465], ["Au", "4i", 0.3267, 0, 0.7728]], "relaxed_in": "r²SCAN", "starting_structure": "a calculated one from the Alexandria database"}, "ground_state": {"method": "r²SCAN", "program": "our DFT code", "energy_above_hull_meV_per_atom": 28, "magnetic_order": "none"}, "notes_on_the_results": {"notes": ["By Löwdin's projections in our DFT code, Au's d orbitals hold 9.64 electrons, and dxy + dx²−y² − (dxz + dyz)/2 − dz² is −0.04, with z along the axis of Vzz. These counts move charge from anions to cations, so they compare only between sites with like neighbours, and to about 0.03 electron. A positive imbalance makes Vzz more positive, but uneven p orbitals, which aren't counted, often outweigh it.", "The gradient at Pd1, Pd2 and Pd3 is what is left of large parts that cancel. In our repeats of gradients over 0.3 × 10²¹ V/m² that passed our other checks, our DFT code's and VASP's sizes differed by over a quarter at 3 of 36 sites of Pd.", "The gradient at Au is less sure than the known error says. Those of linear gold(I) were 11 to 38% too small, and those of square-planar gold(III) up to 1.9 mm/s off, most of all where the measured one is near zero.", "At Hf, Pd1, Pd2 and Pd3, a coarser mesh of k-points may change the gradient by up to a quarter, or by 0.04 × 10²¹ V/m² where it is small.", "The remaining notes are on the crystal's structure and ground state.", "The crystal lies 28 meV per atom above another structure of this formula, one built by analogy with a form of ZrPd₆Au₂, in space group P4_2/mnm."]}, "run_times": {"this_property": ["Our DFT code, r²SCAN single point with electric field gradients (9 atoms, 2,800 k-points): 81 s on 16 vCPUs (Intel Xeon).", "Our DFT code, r²SCAN single point with electric field gradients on a coarser k-mesh as a check (9 atoms, 1,512 k-points): 70 s on 16 vCPUs (Intel Xeon).", "Our DFT code, r²SCAN single point (9 atoms, 675 k-points): 21 s on 16 vCPUs (Intel Xeon).", "Together these used 46 vCPU-minutes."]}}